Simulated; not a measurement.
{"title": "A matched pair for the selective deposition of Ru: Ru(tmm)(CO)₃, with triazole as the inhibitor, on Ru(0001) and on SiOCH", "precursor": "Ru(tmm)(CO)₃ [tricarbonyl(trimethylenemethane)ruthenium]", "inhibitor": "triazole [1,2,4-triazole]", "series": ["Selective deposition: Ru(tmm)(CO)₃ [tricarbonyl(trimethylenemethane)ruthenium], after each inhibitor, on two surfaces. The first is bare Ru(0001), and the second is methylated amorphous SiO₂ (a model of SiOCH), with 2.8 Si–CH₃ and 1.4 OH per nm²"], "method": "Plane-wave PAW DFT, on periodic slabs. Learned potentials quenched any glass and proposed the poses and paths, and r²SCAN+rVV10 refined the lowest, so it gives the structures, bond lengths and charges. The other functionals' energies are single points on those structures, with hybrids only where the slab has a gap. A lower pose or path may exist, and only a few sorts of first reaction were searched. On a layer those were up to three sorts at what is left of the surface, and one attack on the inhibitor.", "known_errors": "Such calculations failed our test of whether they predict a measured selectivity. A kinetic rule, which we fixed beforehand, turned their energies into a call of growth on one surface, on the other, or with no selectivity. It was right for 22 of 50 published cases (44%), where always saying “no selectivity” is right for 25. Of the 25 selective cases it got 6 and had 3 backwards, and it called 9 of the other 25 selective. Where all the functionals agreed it was right for 19 of 38. On 24 further cases it got 11, as does that same guess. This tests the slabs, the energies and that rule together, and says nothing of any one energy's accuracy. The simpler comparisons of rates that are given here weren't tested themselves, and neither they nor the methods' agreement should be read as a forecast of whether or where a film grows. Each surface is one small, ideal patch, which is taken to stay as it is. A rate is that of the most reactive site that was found, however scarce, so a face with few such sites can seem as reactive as one with many. Steps, grain boundaries, dirt, later reactions, the precursor's decomposition in the gas and the growth of nuclei are left out, so a ratio of first steps' rates isn't a film's selectivity. This method's transition states missed our check against measurements: r²SCAN+rVV10 put 18 of 19, mostly of small molecules on silicon and metals, lower against the gas than experiments do, and was off by 0.38 eV on average (76% of their mean size, or 3.7 decades in a rate at 250 °C), and rev-vdW-DF2 by 0.30 eV (59%). A second check judged r²SCAN+rVV10's mean errors by pass marks that we fixed beforehand. Its measurements are mostly of small molecules, and its desorptions mostly of weakly bound ones, near 200 K. The 55 free-energy barriers to desorption from metals were 22% off, mostly too high, which passes, but is no better than guessing one value for all (rev-vdW-DF2 was 30% off, mostly too low, and misses). Without Au and Ag r²SCAN+rVV10's error is 32%, which would miss. The 31 on bare oxides and graphite were 18% off, which passes (rev-vdW-DF2 was 29% off, and misses). The 20 prefactors of desorption were 1.5 decades off, mostly too high, which only just passes, but is no better than guessing one value for all. The 16 free-energy barriers to a first reaction on metals were 26% off, mostly too low, which misses (rev-vdW-DF2 was 26% off, mostly too low, and misses). The 14 free-energy barriers to a layer's decomposition on metals were 51% off, mostly too high, which misses, and is no better than guessing one value for all (rev-vdW-DF2 was 50% off, and misses). The worst was four times too high, in a perfect layer that left its fragments no free site, and 3 more layers gave no value. The 10 chances that a precursor reacts at a collision were 4.2 decades off, too high in 8, which misses, and is no better than guessing one value for all (rev-vdW-DF2 was 4.0 decades off, too high in 8, and misses). About half of those references are our estimates from the dose that saturates a face, whereas the calculation is for its best site. The 12 chances that H₂ or CH₄ reacts at a collision with a metal were 1.6 decades off, too high in 12, which passes (rev-vdW-DF2 was 1.0 decades off, too high in 10, and passes). The 43 full layers' densities were 27% off, which misses. On metals the outcome was right for 42 of 43 molecules that react on heating, and 18 of 27 that leave whole, which misses. Another 5 of its slowest cases hadn't ended. No rate was checked for a precursor of Mo, Ru or Hf, on a native oxide, or for any precursor on a layer. The SiOCH slab may not be in its lowest form. ", "definitions": "Energies are electronic ones, in eV, with no zero-point term. A binding energy, a top and a reaction energy count from the surface and the molecule apart, and are negative where they lie lower. A reaction's top is its highest saddle, or what stands in for one, and its products may lie higher still. Its barrier is that top above the whole molecule's bound state, as it's given. No barrier was searched between that state and the gas or a path's start, so the desorption barrier is taken as the binding's size. A reaction's values are those of the site where its path was followed, and its product may lie lower at another. A table of the fastest reaction's rates takes each method's own fastest at each temperature. But on a layer each reaction's way in from the gas was followed too, and gives the top where it's the harder step. A star marks what is bound to the surface, and ·H a molecule or ligand that has taken up a hydrogen.", "rates": {"about": "Rates are by transition-state theory, from each named method's energies on r²SCAN+rVV10's structures, with a value for each temperature. The spread is the range of the methods' logarithms. rev-vdW-DF2 and optB88-vdW are close kin, so their agreement shows little. Gases are ideal, with their translation, rigid rotation, symmetry number and spin. Calculated vibrations are r²SCAN+rVV10's harmonic ones, of the whole molecule and of the surface's light atoms that it engages. A small imaginary one counts as real, and any under 50 cm⁻¹ is raised to that. Estimated vibrations come from a rule of ours, which turns a gas's rigid motions into soft vibrations and is fitted to calculated ones, so their prefactors are only typical ones. On 919 calculated states, most of them outside that fit, it misses the free energy's thermal part by 12% on average (about 13-fold in a rate at 280 °C), and by far more with bulky ligands, so it's shifted to match a like calculated state where there is one. For a bulky precursor that is bonded or reacting on an insulator's layer, that shift instead comes from fits of ours to how tightly its structure is held, made on about 4,000 calculated states. With each face left out in turn, they miss those states' thermal part by 5% on average (about threefold in a rate at 250 °C). They're less sure in the most crowded states, and at a top that is no saddle. On a conductor's layer the same fits are used, and are less sure, since they were made on insulators. They're corrected there by half of their mean miss on the clean face, for that precursor or else for others. Every site is taken to cover 0.2 nm², to match the calculated one, to ignore its neighbours and to trap each molecule that strikes it while it's empty. Desorption follows from that by detailed balance. “At once” marks a constant over kT/h, about 10¹³ s⁻¹, where this theory fails and no spread is given. A reaction's rate is how fast an unreacted site is converted for good, if that were its only reaction. A product can fall back until its by-product leaves, or until a further step uses it up, which is assumed to take a second. Only the time that a site spends unreacted is counted, unless a reaction's note says otherwise, so a rate can exceed that step's. An H atom that splits off an arriving molecule on a metal is assumed not to return. The rate includes the wait for a molecule, so it can't exceed the collisions, and methods that all reach that limit may still differ on the barrier. Tunnelling, other conformers and a weakly bound molecule's free gliding are left out, so the spread isn't the whole error. These are single steps on an ideal face, and not rates of growth.", "celsius": [150, 250, 350], "pressures_Pa": {"precursor": 10, "inhibitor": 100}}, "surfaces": {"Ru(0001)": {"is": "bare Ru(0001)", "work_function_eV": {"r²SCAN+rVV10": 5.15}}, "SiOCH": {"is": "methylated amorphous SiO₂ (a model of SiOCH), with 2.8 Si–CH₃ and 1.4 OH per nm²", "note": "This is one patch of 1.5 nm² of one glass, whose sites differ from each other and from other patches'. It has strained small rings, and hollows about 5 Å deep. Its methyls are all on top, where a real low-k film also has them inside, and often pores.", "slab's_band_edges_from_the_vacuum_eV": {"r²SCAN+rVV10": {"highest_filled": -7.73, "lowest_empty": -1.43}, "HSE06-D3(BJ)": {"highest_filled": -8.57, "lowest_empty": -1.24}}}}, "precursor_on_the_clean_surfaces": {"Ru(0001)": {"doubts": ["Some of these results are doubtful; see the notes after them."], "whole_molecule": {"held_by": "10 bonds between its C and the face's Ru, 3 bonds between its Ru and the face's Ru and 1 bond between its O and the face's Ru", "shortest_distances_Å": {"its C to the face's Ru": 2.0, "its Ru to the face's Ru": 2.66, "its O to the face's Ru": 2.19}, "its_most_stretched_bond": "Ru–C, by 61%", "bader_charge_of_the_bound_molecule_e": -1.39, "binding_energy_eV": {"r²SCAN+rVV10": -4.17, "rev-vdW-DF2": -3.54, "optB88-vdW": -3.2, "spread": "0.97 eV (23%)"}, "vibrations": "calculated", "desorption": {"log10_prefactor_per_second_at_250_C": 18.9, "log10_rate_constant_per_second": {"r²SCAN+rVV10": [-32.3, -22.5, -15.8], "rev-vdW-DF2": [-24.7, -16.3, -10.7], "optB88-vdW": [-20.7, -13.1, -8.0], "spread": [11.6, 9.4, 7.8]}}}, "fastest_reaction_by_r²SCAN+rVV10_at_250_C": {"equation": "Ru(tmm)(CO)₃ → C₇H₅O₃Ru* + H*, by C–H scission", "doubts": ["Its top is the highest structure on the lowest way through all that DFT's search calculated, and may be no true saddle.", "Some of these results are doubtful; see the notes after them."], "sort": "scission of one of its C–H bonds", "lengths_at_its_top_Å": {"C–H, parting": 1.57}, "bader_charge_of_the_gas's_atoms_at_its_end_e": -1.74, "reaction_energy_eV": {"r²SCAN+rVV10": -4.55, "rev-vdW-DF2": -3.88, "optB88-vdW": -3.49, "spread": "1.06 eV (23%)"}, "vibrations": "calculated", "log10_prefactor_per_second_at_250_C": 13.1, "notes_on_the_results": {"doubts": ["An approximate top stands in for its transition state, so its rate is rough."]}}, "other_reactions": [{"equation": "Ru(tmm)(CO)₃ → Ru(tmm)(CO)₂* + CO*", "doubts": ["Some of these results are doubtful; see the notes after them."], "r²SCAN+rVV10": {"reaction_energy_eV": -4.26}, "notes_on_the_results": {"doubts": ["At 250 °C its product mostly falls back.", "Its top has no imaginary vibration among the atoms that were moved, so it's very flat, or needs more of the face to move.", "Its reaction energy is that of a lower form of the product, to which no way was calculated."]}}], "notes_on_the_results": {"doubts": ["The bound molecule has a bond far longer than in the gas (Ru–C, by 61%), so it's only loosely called whole. Its binding, and the barriers that count from it, are those of a molecule that has already opened or partly come apart."]}}, "SiOCH": {"whole_molecule": {"held_by": "1 hydrogen bond between its O and the face's H", "shortest_distances_Å": {"its O to the face's H": 2.1}, "bader_charge_of_the_bound_molecule_e": 0.0, "binding_energy_eV": {"r²SCAN+rVV10": -0.62, "rev-vdW-DF2": -0.55, "optB88-vdW": -0.78, "HSE06-D3(BJ)": -0.7, "ωB97M-V": -0.64, "spread": "0.23 eV (37%)"}, "vibrations": "calculated", "desorption": {"log10_prefactor_per_second_at_250_C": 17.4, "log10_rate_constant_per_second": {"r²SCAN+rVV10": [11.4, 12.6, "at once"], "rev-vdW-DF2": [12.3, "at once", "at once"], "optB88-vdW": [9.5, 11.0, 12.0], "HSE06-D3(BJ)": [10.5, 11.8, 12.7], "ωB97M-V": [11.2, 12.4, "at once"], "spread": [2.8, null, null]}}}, "fastest_reaction_by_r²SCAN+rVV10_at_250_C": {"equation": "O–H* + Ru(tmm)(CO)₃ → O–Ru(CO)₃(tmm·H)*", "doubts": ["Some of these results are doubtful; see the notes after them."], "sort": "addition of the face's O–H to its tmm ligand and its Ru", "lengths_at_its_top_Å": {"O–H, parting": 0.99, "H–C, forming": 1.87, "Ru–O, forming": 2.7}, "bader_charge_of_the_gas's_atoms_at_its_end_e": 0.73, "reaction_energy_eV": {"r²SCAN+rVV10": -0.94, "rev-vdW-DF2": -0.77, "optB88-vdW": -1.09, "HSE06-D3(BJ)": -0.95, "ωB97M-V": -1.05, "spread": "0.32 eV (34%)"}, "vibrations": "calculated", "log10_prefactor_per_second_at_250_C": 13.0, "notes_on_the_results": {"doubts": ["By r²SCAN+rVV10 at 250 °C its product mostly falls back, so its rate rests on the assumed further step, and would be higher if that is quicker.", "Its saddle is very loose, or another motion's.", "Its reaction energy is that of a lower form of the product, to which no way was calculated."]}}, "other_reactions": [{"equation": "Ru(tmm)(CO)₃ → Ru(tmm)(CO)₂* + CO", "r²SCAN+rVV10": {"reaction_energy_with_the_by_product_in_the_gas_eV": 1.17}}]}}, "inhibitor_on_the_clean_surfaces": {"Ru(0001)": {"whole_molecule": {"held_by": "3 bonds between its N and the face's Ru and 2 bonds between its C and the face's Ru", "shortest_distances_Å": {"its N to the face's Ru": 2.12, "its C to the face's Ru": 2.28}, "its_most_stretched_bond": "N–N, by 8%", "bader_charge_of_the_bound_molecule_e": -0.53, "binding_energy_eV": {"r²SCAN+rVV10": -1.63, "rev-vdW-DF2": -1.29, "optB88-vdW": -1.17, "spread": "0.46 eV (28%)"}, "vibrations": "calculated", "desorption": {"log10_prefactor_per_second_at_250_C": 18.2, "log10_rate_constant_per_second": {"r²SCAN+rVV10": [-0.9, 2.8, 5.2], "rev-vdW-DF2": [3.0, 6.0, 7.9], "optB88-vdW": [4.6, 7.2, 8.9], "spread": [5.5, 4.4, 3.7]}}}, "fastest_reaction_by_r²SCAN+rVV10_at_250_C": {"equation": "triazole → C₂H₂N₃* + H*, by C–H scission", "doubts": ["Some of these results are doubtful; see the notes after them."], "sort": "scission of one of its C–H bonds", "lengths_at_its_top_Å": {"C–H, parting": 1.13}, "bader_charge_of_the_gas's_atoms_at_its_end_e": -0.71, "vibrations": "calculated", "log10_prefactor_per_second_at_250_C": 13.7, "notes_on_the_results": {"doubts": ["Its reaction energy is that of a lower form of the product, to which no way was calculated."]}}, "other_reactions": [{"equation": "triazole → C₂H₃N₃*, with its ring open", "doubts": ["Some of these results are doubtful; see the notes after them."], "notes_on_the_results": {"doubts": ["Its reaction energy is that of a lower form of the product, to which no way was calculated."]}}, {"equation": "triazole → C₂H₂N₃* + H*, by N–H scission"}]}, "SiOCH": {"whole_molecule": {"held_by": "1 hydrogen bond between its N and the face's H and 1 hydrogen bond between its H and the face's O", "shortest_distances_Å": {"its N to the face's H": 1.66, "its H to the face's O": 1.86}, "bader_charge_of_the_bound_molecule_e": 0.04, "binding_energy_eV": {"r²SCAN+rVV10": -0.99, "rev-vdW-DF2": -0.95, "optB88-vdW": -1.11, "HSE06-D3(BJ)": -1.04, "ωB97M-V": -0.99, "spread": "0.16 eV (16%)"}, "vibrations": "calculated", "desorption": {"log10_prefactor_per_second_at_250_C": 17.3, "log10_rate_constant_per_second": {"r²SCAN+rVV10": [6.6, 8.7, 10.0], "rev-vdW-DF2": [7.1, 9.0, 10.3], "optB88-vdW": [5.2, 7.5, 9.1], "HSE06-D3(BJ)": [6.0, 8.2, 9.6], "ωB97M-V": [6.7, 8.7, 10.1], "spread": [1.9, 1.5, 1.2]}}}, "fastest_reaction_by_r²SCAN+rVV10_at_250_C": {"equation": "OH* + triazole → C₂H₂N₃* + H₂O", "sort": "condensation of its N–H with the face's O–H group", "lengths_at_its_top_Å": {"N–H, parting": 1.89, "Si–O, parting": 2.54, "H–O, forming": 0.97, "Si–N, forming": 1.78}, "reaction_energy_with_the_by_product_in_the_gas_eV": {"r²SCAN+rVV10": 0.44, "rev-vdW-DF2": 0.41, "optB88-vdW": 0.35, "HSE06-D3(BJ)": 0.36, "ωB97M-V": 0.38, "spread": "0.09 eV (20%)"}, "desorption_barrier_of_the_by_product_eV": {"r²SCAN+rVV10": 0.21, "rev-vdW-DF2": 0.14, "optB88-vdW": 0.2, "HSE06-D3(BJ)": 0.15, "ωB97M-V": 0.18, "spread": "0.07 eV (33%)"}, "vibrations": "calculated", "log10_prefactor_per_second_at_250_C": 12.1}, "other_reactions": [{"equation": "triazole → C₂H₂N₃* + H*, by N–H scission, opening one of the face's Si–O bonds", "notes_on_the_results": {"doubts": ["At 250 °C its product mostly falls back."]}}]}}, "inhibitor_layers": {"Ru(0001)": {"form": "a layer of C₂H₃N₃ from triazole, held by N–Ru and C–Ru bonds (triazole → C₂H₃N₃*)", "molecules_in_the_cell": 6, "molecules_per_nm2": 3.8, "height_Å": 3.8, "bonds_to_the_face": {"N–Ru": {"for_each_molecule": 3.7, "mean_Å": 2.1}, "C–Ru": {"for_each_molecule": 0.2, "mean_Å": 2.34}}, "share_of_the_face_hidden_from_above": 0.89, "widest_opening_from_above_Å": 1.8, "widest_opening_with_one_missing_Å": 3.7, "energy_of_adding_the_first_eV": {"r²SCAN+rVV10": -3.58, "rev-vdW-DF2": -3.25, "optB88-vdW": -3.21, "spread": "0.37 eV (10%)"}}, "SiOCH": {"form": "a layer of C₂H₂N₃ from triazole, held by N–Si bonds, in place of some of the face's OH (triazole + OH* → C₂H₂N₃* + H₂O)", "doubts": ["Some of these results are doubtful; see the notes after them."], "molecules_in_the_cell": 1, "molecules_per_nm2": 0.7, "height_Å": 1.6, "bonds_to_the_face": {"N–Si": {"for_each_molecule": 1.0, "mean_Å": 1.75}}, "share_of_the_face_hidden_from_above": 0.14, "widest_opening_from_above_Å": 11.1, "face's_protons_left_in_the_cell": {"O–H": 1}, "energy_of_adding_the_first_eV": {"r²SCAN+rVV10": 0.35, "rev-vdW-DF2": 0.34, "optB88-vdW": 0.26, "HSE06-D3(BJ)": 0.29, "ωB97M-V": 0.29, "spread": "0.09 eV (26%)"}, "notes_on_the_results": {"doubts": ["By r²SCAN+rVV10 this form wouldn't be taken up in 100 s at 100 Pa and then stay for a second, between 100 and 300 °C, so the layer may not form.", "Molecules in another form might fill that."]}}}, "precursor_on_a_full_layer": {"Ru(0001)": {"cell": "1.57 nm², with 148 atoms in the slab and its layer, 2×2 k-points and a cutoff of 540 eV", "whole_molecule": {"held_by": "no bond or hydrogen bond, going by distances", "shortest_distances_Å": {"its H to an inhibitor's N": 2.31}, "height_of_its_Ru_above_the_undisturbed_layer's_highest_heavy_atom_Å": 3.3, "bader_charge_of_the_bound_molecule_e": -0.04, "binding_energy_eV": {"r²SCAN+rVV10": -0.73, "rev-vdW-DF2": -0.57, "optB88-vdW": -0.78, "spread": "0.21 eV (29%)"}, "vibrations": "estimated", "desorption": {"log10_prefactor_per_second_at_250_C": 17.6, "log10_rate_constant_per_second": {"r²SCAN+rVV10": [10.1, 11.6, 12.5], "rev-vdW-DF2": [12.1, "at once", "at once"], "optB88-vdW": [9.5, 11.1, 12.1], "spread": [2.6, null, null]}}}, "fastest_reaction_by_r²SCAN+rVV10_at_250_C": {"equation": "Ru(tmm)(CO)₃ → Ru(tmm)(CO)₂* + CO*", "doubts": ["Some of these results are doubtful; see the notes after them."], "sort": "scission of its Ru–CO bond", "lengths_at_its_top_Å": {"Ru–C, parting": 2.63}, "vibrations": "estimated", "log10_prefactor_per_second_at_250_C": 11.8, "notes_on_the_results": {"doubts": ["Its saddle wasn't followed down to the reactants and the products.", "The search moved inhibitors by up to 2.2 Å across the face, and the energies include that. No barrier to those moves was calculated, so the layer may block more than this shows."]}}, "other_reactions": [{"equation": "Ru(tmm)(CO)₃ → C₇H₅O₃Ru* + H*, by C–H scission"}]}, "SiOCH": "It wasn't calculated, since this layer isn't shown to stay at any of these temperatures, by any of the methods."}, "precursor_on_a_layer_with_one_molecule_missing": {"Ru(0001)": {"cell": "1.57 nm², with 140 atoms in the slab and its layer, 2×2 k-points and a cutoff of 540 eV", "whole_molecule": {"held_by": "no bond or hydrogen bond, going by distances", "shortest_distances_Å": {"its H to the face's Ru": 2.65}, "height_of_its_Ru_above_the_undisturbed_layer's_highest_heavy_atom_Å": 2.7, "bader_charge_of_the_bound_molecule_e": -0.06, "binding_energy_eV": {"r²SCAN+rVV10": -0.86, "rev-vdW-DF2": -0.66, "optB88-vdW": -0.93, "spread": "0.27 eV (31%)"}, "vibrations": "estimated", "desorption": {"log10_prefactor_per_second_at_250_C": 17.6, "log10_rate_constant_per_second": {"r²SCAN+rVV10": [8.7, 10.4, 11.5], "rev-vdW-DF2": [11.1, 12.3, "at once"], "optB88-vdW": [7.9, 9.7, 11.0], "spread": [3.2, 2.6, null]}}}, "notes_on_the_results": {"doubts": ["The whole precursor binds more strongly once it has entered between the inhibitors, which is listed as a reaction."]}}, "SiOCH": "It wasn't calculated, since this layer isn't shown to stay at any of these temperatures, by any of the methods."}, "comparison": {"about": "These are calculated steps on ideal slabs, and no forecast of whether or where a film grows, even where the methods agree. A rule that we built on such steps called 22 of 50 published cases of selective deposition rightly (44%), where always saying “no selectivity” gets 25. What follows comes from the same states as the rates above. The precursor's uptake is how often an empty site gains it for at least a second. Where the bound molecule stays that long, every collision is assumed to count, less any that a calculated saddle before that state turns back. Otherwise it's the collisions times the chance of its likeliest reaction that leaves its central atom there. It has a range where a product can fall back or carry that atom off, or where the whole molecule, if it ignored its neighbours, would fill most sites but leaves within a second, as the further step that uses that state up takes a second or no time. Where r²SCAN+rVV10 has a by-product leave within that second, its calculated exit is the further step, and gives no range. By our own criterion the inhibitor stays where a lone molecule takes the layer's form within 100 s at 100 Pa, and then can't return to the gas within a second. A form that loses an H to a metal, or an acidic one to a bare metallic nitride's N or a metal's adsorbed O (whose hop to the metal is assumed), stays instead unless it's over 0.2 eV uphill in free energy, with that H adsorbed or gone as H₂ at 0.1 Pa, and always where we lack the H's energy. The layer is then taken to be complete, unless heat removes one of its molecules, or takes one over the top of a scission on a metal (other than a β hydrogen's), within a second, which may only thin it, and the precursor then has no rate. Nor has it where a form that wouldn't last crosses such a top, or loses one of two fragments other than H, sooner than it returns to the gas. Otherwise, where no form stays the surface is taken to be clean, though a few molecules may still break there, and where only another form does, whose layer wasn't calculated, the precursor has no rate. A layer is full by our own cut-off on what a further molecule gains, and a missing molecule's site is as it was before the inhibitor came. Further bonds, cross-links and reactions of a molecule's leftover ligands are left out, and only a few sorts of loss were searched. A form that has given off a by-product is assumed not to return, though on a hydroxylated oxide it might, by taking a neighbouring OH's proton.", "the_inhibitor's_fate": {"Ru(0001)": {"note": "These leave out its decomposition, which has no calculated rate.", "r²SCAN+rVV10": ["stays unless it decomposes", "stays unless it decomposes", "stays unless it decomposes"], "rev-vdW-DF2": ["stays unless it decomposes", "stays unless it decomposes", "stays unless it decomposes"], "optB88-vdW": ["stays unless it decomposes", "stays unless it decomposes", "stays unless it decomposes"]}, "SiOCH": {"r²SCAN+rVV10": ["reacts too slowly to stay", "reacts too slowly to stay", "reacts too slowly to stay"], "rev-vdW-DF2": ["reacts too slowly to stay", "reacts too slowly to stay", "reacts too slowly to stay"], "optB88-vdW": ["reacts too slowly to stay", "reacts too slowly to stay", "reacts too slowly to stay"], "HSE06-D3(BJ)": ["reacts too slowly to stay", "reacts too slowly to stay", "reacts too slowly to stay"], "ωB97M-V": ["reacts too slowly to stay", "reacts too slowly to stay", "reacts too slowly to stay"]}}, "log10_of_the_precursor's_uptake_on_Ru(0001)_over_that_on_SiOCH": {"without the inhibitor": {"r²SCAN+rVV10": [11.0, 10.3, "8.9 to 11.4"], "rev-vdW-DF2": [11.2, "9.9 to 11.8", "9.0 to 12.7"], "optB88-vdW": [8.2, "7.5 to 8.8", "7.0 to 10.2"], "spread": [3.0, 3.0, 2.5]}}, "at_250_C": {"the inhibitor": "By r²SCAN+rVV10, on Ru(0001) the inhibitor stays unless it decomposes, and on SiOCH it reacts too slowly to stay. On Ru(0001) one more molecule would still lower the free energy, by about 0.5 eV, so a real layer may be denser, and may block better. On Ru(0001) no rate is given for the layer's loss by heat or H₂. On SiOCH the inhibitor would react in about 10^4.9 s, so a longer dose or a slightly lower barrier would leave some of it. The film's own surface is like Ru(0001), so in this model further doses of the inhibitor would fare on the film as they do there.", "without the inhibitor": "By r²SCAN+rVV10, on Ru(0001) the precursor binds by 4.2 eV and stays, and is assumed to be taken up at every collision, which is an upper limit, as any barrier on its way in is left out. On Ru(0001) its bound state already has a bond far longer than in the gas, and so is partly reacted. On SiOCH the precursor is taken up by reacting (O–H* + Ru(tmm)(CO)₃ → O–Ru(CO)₃(tmm·H)*), at about 10^-6 s⁻¹. On SiOCH that reaction may have an easier way than the one that is given, so the rate may be too low. Its calculated uptake is at least tenfold faster on Ru(0001) by all 3 methods."}}, "run_times": {"about": "Measured hours of all the calculations that this pair draws on, most of which other records share. A card is a GPU.", "programs": ["dft", "dft", "PET-MAD-S 1.6.0", "dft-python", "simple-dftd3 1.7"], "r²SCAN+rVV10": {"core_hours": 1247.03}, "rev-vdW-DF2": {"core_hours": 265.3}, "optB88-vdW": {"core_hours": 227.93}, "HSE06-D3(BJ)": {"core_hours": 2.05, "card_hours": 0.1}, "ωB97M-V": {"core_hours": 4.75, "card_hours": 0.2}, "searches, and other runs": {"core_hours": 411.42, "card_hours": 0.3}}}